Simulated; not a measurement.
{"film": "amorphous SiO₂ with one OH group to six Si", "gas": "H₂", "method": "Plane-wave PAW DFT in VASP 6.6.1, at Γ, in fixed periodic cells with one neutral molecule or atom of the gas. The learned potential PET-MAD-S 1.6, with D3, proposed the sites and paths, and chose the optimiser's steps. Any structure here was then relaxed on r²SCAN+rVV10's own forces, with a cutoff of 400 eV and VASP's standard PAW datasets for most non-metals. Those settings also gave the vibrations, and leave multiple bonds such as N₂'s about 1% too long. Energies are single points at those structures, with more accurate datasets and a cutoff of 600 eV, in r²SCAN+rVV10, rev-vdW-DF2, PBE0-D3(BJ) and r²SCAN. The last lacks long-range dispersion, and any of them may prefer another site or path than the first's. Spin is assumed to be absent. Energies have no zero-point or thermal term, unless they say so.", "cells": "The film is modelled by 5 periodic cells, with no surface, which were chosen from 12 for a low energy and a wide gap. Each was built from chosen groups, with no dangling bond, by Wooten, Winer and Weaire's bond switching on our own rough springs, at a chosen 2.15 g/cm³, so its chemistry is assumed, and a deposited film has more defects. The learned potential PET-MAD-S 1.6 then relaxed each, with or without a brief anneal, and kept whichever of 60 or more local disturbances lowered it, and r²SCAN+rVV10 relaxed it to zero stress. This case tried 5 of them, with their atoms relaxed again in VASP.", "check_against_measurements": "This case has no verdict of its own. r²SCAN+rVV10's medians, with zero-point energy, were compared with measurements by marks that were set beforehand. For He, Ne, H₂, O₂, Ar and N₂ in plain, melt-quenched amorphous SiO₂ they're 0.07 eV from silica glass's heats of solution on average, and five bind too strongly. That passes the mark of 0.1 eV, but is 64% of their mean size, so it shows little more than that they're small. SiO₂ of ordinary density that was built by bond switching does the same.", "known_errors": "These are in r²SCAN+rVV10, with percentages of the values' mean size. A case's cells scatter by 0.12 eV (33%) on average, as a standard deviation, so a median of five is itself rough. In cells of 22 films, nearly all of light elements, eight k-points, relaxing at the final settings, or single points in a second code (our DFT code) each moved the value by at most 0.006 eV (under 2%) on average, as did eight copies of the cell with one molecule, in the learned potential. A harder search from another seed found a site more than 0.05 eV lower in 1 of 30 cells, by 0.38 eV (57% of that one).", "film_alone": {"atoms_in_a_cell": {"Si": 36, "O": 75, "H": 6}, "density_g_per_cm3": 2.19, "median_gap_at_Γ_eV": {"r²SCAN+rVV10": 6.13, "rev-vdW-DF2": 5.36, "PBE0-D3(BJ)": 8.2, "r²SCAN": 6.26}}, "definitions": "A cell's energy of solution is that of moving one molecule or atom from the vacuum to the lowest site found in that cell, and is negative where it binds. The gas has to stay whole, with no new covalent bond, though it may bind to a metal's ion, and H₂O, NH₃, HF and H₂ to any cation. The potential relaxed it from dozens of starts in each cell, and r²SCAN+rVV10 from the lowest few of those. A real film also has rare sites that cells so small lack, which could hold the first of a gas more tightly. The gas's vibrations are harmonic, with the film held. One whose force constant is negative or under 0.05 eV/Å² is listed as soft, and is raised to that wherever it's used. The film's strain energy is that of its atoms as they stand, with the gas taken away, minus the relaxed film's. Two of the film's atoms count as bonded up to 0.33 Å beyond their covalent radii's sum, but not a metal to a metal, Si or Ge, nor two cations that only share an edge. A bond is listed as broken or made only if their distance also changes by more than 0.5 Å.", "cells_with_a_value": 5, "free_gas_in_r²SCAN+rVV10": {"bonds_Å": [0.742], "wavenumbers_per_cm": [4400]}, "median_energy_of_solution_eV": {"r²SCAN+rVV10": -0.13, "rev-vdW-DF2": -0.14, "PBE0-D3(BJ)": -0.15, "r²SCAN": -0.04}, "methods_with_dispersion_agree": {"on_the_sign": true, "spread_eV": 0.02, "as_a_percent_of_r²SCAN+rVV10's": 15}, "r²SCAN+rVV10's_median_with_the_gas's_zero-point_energy_eV": -0.08, "by_cell": {"cell 1": {"energy_above_the_free_gas_eV": {"r²SCAN+rVV10": -0.12, "rev-vdW-DF2": -0.12, "PBE0-D3(BJ)": -0.13, "r²SCAN": -0.03}, "r²SCAN+rVV10": {"zero-point_energy_above_the_free_gas's_eV": 0.05, "gas's_wavenumbers_per_cm": ["soft", 120, 140, 230, 270, 4370], "gas's_bonds_Å": [0.745], "nearest_contacts_Å": "H···O 2.71, H···O 2.75, H···O 2.96, H···O 3.01, H···O 3.08, H···O 3.13", "gas's_Bader_charge": 0.0, "from_its_centre_to_the_untouched_film's_nearest_atom_Å": 2.94, "film's_largest_move_Å": "O 0.03", "film's_strain_energy_eV": 0.0, "film's_bonds_changed": "none", "gas's_atoms_from_its_centre_Å": "H -0.30 0.01 0.22; H 0.30 -0.01 -0.22", "film's_atoms_within_4_Å_of_that_centre": "O 2.73 0.98 0.63; O -2.94 0.61 0.29; O 0.78 -2.90 -0.95; O -2.41 -0.97 -1.80; O 0.96 2.78 1.46; O 2.23 0.84 -2.30; O 0.15 2.40 -2.30; H 0.67 1.40 2.97; O -1.65 2.67 1.19; O -0.18 -1.46 -3.02; O 0.58 -2.85 1.69; Si -3.09 0.43 -1.32; Si 2.37 2.56 0.67; O -2.39 1.67 -2.12; Si 0.97 -2.48 -2.49; Si 1.76 2.37 -2.23; O 0.08 0.97 3.60; Si -3.02 1.85 1.34; O 2.21 3.07 -0.85; Si -0.39 3.65 1.27; Si 0.75 -3.80 0.39; Si -1.80 -1.51 -3.20; O 2.41 -1.76 -2.63"}}, "cell 2": {"energy_above_the_free_gas_eV": {"r²SCAN+rVV10": -0.13, "rev-vdW-DF2": -0.14, "PBE0-D3(BJ)": -0.16, "r²SCAN": -0.05}, "r²SCAN+rVV10": {"zero-point_energy_above_the_free_gas's_eV": 0.05, "gas's_wavenumbers_per_cm": ["soft", "soft", 160, 180, 220, 4350], "gas's_bonds_Å": [0.747], "nearest_contacts_Å": "H···O 2.93, H···O 3.04, H···O 3.11, H···H 3.20, H···O 3.23, H···O 3.27", "gas's_Bader_charge": 0.01, "from_its_centre_to_the_untouched_film's_nearest_atom_Å": 3.14, "film's_largest_move_Å": "H 0.03", "film's_strain_energy_eV": 0.0, "film's_bonds_changed": "none", "gas's_atoms_from_its_centre_Å": "H -0.05 0.37 0.01; H 0.05 -0.37 -0.01", "film's_atoms_within_4_Å_of_that_centre": "O -0.43 2.07 -2.35; O -1.79 -1.73 2.00; H -2.97 0.60 -1.28; O 1.28 0.27 -3.05; O -2.64 0.82 1.96; O -3.30 -0.80 -0.01; O 0.15 -2.06 -2.76; Si -2.97 -0.71 1.59; O 1.15 -3.22 -0.61; Si 1.10 1.87 -2.88; O 2.18 2.42 -1.84; Si 0.16 -0.74 -3.68; Si -1.76 1.41 -3.02; O -3.00 1.24 -2.02; O 3.73 -0.98 0.28; O -1.29 -0.02 -3.66; O 2.82 -0.60 2.69; Si 1.34 -3.00 -2.20; O 0.73 3.89 -0.29"}}, "cell 3": {"energy_above_the_free_gas_eV": {"r²SCAN+rVV10": -0.13, "rev-vdW-DF2": -0.13, "PBE0-D3(BJ)": -0.14, "r²SCAN": -0.04}, "r²SCAN+rVV10": {"zero-point_energy_above_the_free_gas's_eV": 0.06, "gas's_wavenumbers_per_cm": ["soft", 130, 190, 260, 330, 4350], "gas's_bonds_Å": [0.747], "nearest_contacts_Å": "H···H 2.48, H···O 2.88, H···O 2.92, H···O 3.00, H···O 3.02, H···O 3.03", "gas's_Bader_charge": 0.01, "from_its_centre_to_the_untouched_film's_nearest_atom_Å": 2.58, "film's_largest_move_Å": "H 0.16", "film's_strain_energy_eV": 0.0, "film's_bonds_changed": "none", "gas's_atoms_from_its_centre_Å": "H -0.15 0.00 -0.34; H 0.15 0.00 0.34", "film's_atoms_within_4_Å_of_that_centre": "H -0.98 -2.21 0.43; O -1.83 -2.19 0.89; O -0.12 3.02 0.54; O 2.34 -2.01 -0.51; O 1.95 2.36 -0.94; O -1.33 -1.74 -2.38; O 1.65 -0.72 2.69; O 2.71 1.24 1.37; Si 0.64 3.30 -0.85; O -3.34 1.09 0.31; Si 3.15 1.60 -0.16; O -2.84 0.37 -2.11; O 0.20 -3.38 -1.12; O 3.58 0.25 -0.94; O -0.28 3.04 -2.15; Si 3.07 -0.06 2.28; Si -2.17 -0.62 -3.17; O -1.35 -1.37 3.41; H 1.73 -1.56 3.18; Si 3.74 -1.23 -0.28; O -2.07 2.63 2.16"}}, "cell 4": {"energy_above_the_free_gas_eV": {"r²SCAN+rVV10": -0.13, "rev-vdW-DF2": -0.14, "PBE0-D3(BJ)": -0.15, "r²SCAN": -0.04}, "r²SCAN+rVV10": {"zero-point_energy_above_the_free_gas's_eV": 0.05, "gas's_wavenumbers_per_cm": ["soft", "soft", 170, 190, 240, 4350], "gas's_bonds_Å": [0.746], "nearest_contacts_Å": "H···H 2.71, H···O 2.94, H···O 3.04, H···O 3.07, H···O 3.07, H···O 3.18", "gas's_Bader_charge": 0.0, "from_its_centre_to_the_untouched_film's_nearest_atom_Å": 2.91, "film's_largest_move_Å": "O 0.02", "film's_strain_energy_eV": 0.0, "film's_bonds_changed": "none", "gas's_atoms_from_its_centre_Å": "H 0.33 0.00 -0.18; H -0.33 0.00 0.18", "film's_atoms_within_4_Å_of_that_centre": "H 1.27 2.30 -1.26; O -0.55 -2.72 -1.30; O 2.00 2.37 -0.63; O 0.07 3.09 1.01; O -2.35 2.24 0.49; O -0.89 -1.09 2.99; O -0.66 2.87 -1.52; O 1.33 0.35 3.04; O -1.55 -2.79 1.12; Si -1.18 3.24 0.00; Si 1.68 3.14 0.77; O -1.08 1.11 -3.38; Si -1.79 -3.24 -0.40; Si 0.23 -2.61 -2.71; O 1.78 -2.32 -2.43; O -0.44 -1.44 -3.59; Si 0.11 -0.20 3.92; O -2.82 -0.72 -2.68; O 3.57 0.06 1.74; O 2.48 2.44 1.96; Si 2.75 1.05 2.71"}}, "cell 5": {"energy_above_the_free_gas_eV": {"r²SCAN+rVV10": -0.14, "rev-vdW-DF2": -0.14, "PBE0-D3(BJ)": -0.16, "r²SCAN": -0.06}, "r²SCAN+rVV10": {"zero-point_energy_above_the_free_gas's_eV": 0.05, "gas's_wavenumbers_per_cm": ["soft", "soft", 170, 190, 280, 4350], "gas's_bonds_Å": [0.747], "nearest_contacts_Å": "H···O 2.96, H···O 2.99, H···O 3.00, H···O 3.02, H···O 3.02, H···O 3.07", "gas's_Bader_charge": 0.0, "from_its_centre_to_the_untouched_film's_nearest_atom_Å": 3.18, "film's_largest_move_Å": "O 0.02", "film's_strain_energy_eV": 0.0, "film's_bonds_changed": "none", "gas's_atoms_from_its_centre_Å": "H 0.05 -0.35 0.11; H -0.05 0.35 -0.11", "film's_atoms_within_4_Å_of_that_centre": "O -0.73 -1.36 2.79; O -0.20 -2.38 -2.11; O 1.76 1.57 -2.17; O -2.13 -2.43 -0.18; O -0.79 1.74 -2.65; O -0.03 2.83 1.70; O 0.86 0.62 3.16; O 2.25 -1.40 -2.15; Si -1.77 -2.33 -1.76; O -2.40 -0.98 -2.35; Si 0.74 -0.99 3.34; O 1.83 -1.80 2.50; Si 0.64 1.29 -3.29; Si 0.94 -1.69 -3.05; O 0.45 -0.28 -3.61; O 3.02 -2.12 0.27; Si 0.80 2.21 2.97; O -3.20 -1.13 1.77; H -3.46 0.89 1.58; O 3.65 1.39 -0.41"}}}, "run_times": ["r²SCAN+rVV10 relaxation and vibrations of the free gas, in VASP (2 atoms): 198 s on 16 vCPUs (AMD EPYC).", "single points in r²SCAN+rVV10, then rev-vdW-DF2, then r²SCAN, then PBE0-D3(BJ), in VASP, 16 runs (2 to 119 atoms): 162 to 1,892 s each on 16 vCPUs (AMD EPYC, Intel Xeon).", "r²SCAN+rVV10 relaxation of the film alone, in VASP, 7 runs (117 atoms): 204 to 563 s each on 16 vCPUs (AMD EPYC, Intel Xeon).", "the search for sites and paths with the learned potential PET-MAD-S 1.6, 5 runs (119 atoms): 2,462 to 5,093 s each on 16 vCPUs (AMD EPYC, Intel Xeon).", "r²SCAN+rVV10 relaxation of the gas at a site, in VASP, 20 runs (119 atoms): 153 to 544 s each on 16 vCPUs (AMD EPYC, Intel Xeon).", "r²SCAN+rVV10 search for the saddle at a top, in VASP, 28 runs (119 atoms): 280 to 1,048 s each on 16 vCPUs (AMD EPYC, Intel Xeon).", "r²SCAN+rVV10 relaxations from both sides of the highest top, in VASP, 5 runs (119 atoms): 938 to 1,866 s each on 16 vCPUs (AMD EPYC, Intel Xeon).", "single points in r²SCAN+rVV10, in VASP, 10 runs (117 atoms): 227 to 510 s each on 16 vCPUs (AMD EPYC, Intel Xeon).", "r²SCAN+rVV10 vibrations of the gas in the held film, in VASP, 10 runs (119 atoms): 478 to 988 s each on 16 vCPUs (AMD EPYC, Intel Xeon)."]}